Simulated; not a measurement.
{"fragment": "SiH(CH3)3", "formula": "SiC3H10", "covered_by": "O*, 12 in the cell, or 10.7 a nm²", "face": "Mo(110)", "about": "Part of a network of reactions for the thermal atomic layer deposition of Mo on itself. The slab was cut from the crystal at rev-vdW-DF2's lattice (a = 3.149 Å), and is 6.7 Å thick, with its lowest 50% of atoms held. In rev-vdW-DF2's tests of this slab with Cl, CO and an adatom, a finer k-mesh than the energies' moved an energy of adsorption by up to 0.03 eV (1.5%), a wider cell (where the site was the same) by 0.02 eV (0.8%), and more held layers by 0.02 eV (0.9%), where the percentages are of those energies' mean size. ", "method": "Plane-wave PAW DFT in our DFT code. rev-vdW-DF2 made the structures and vibrations, from starts that learned potentials proposed, and r²SCAN+rVV10, optB88-vdW and RPBE are single points on those structures. optB88-vdW is close kin to rev-vdW-DF2, so their agreement shows little. RPBE has no dispersion, so it binds large fragments too weakly, to the slab and to each other. A star marks what is adsorbed. Energies are electronic, with no zero-point energy unless they say so. PET-MAD ran with D3 dispersion. The slab is Mo64, with its lowest 32 atoms held, in a cell of 1.12 nm² by 25 Å, with a dipole correction. Its k-mesh is 2×2 shifted for structures and 3×3 for energies, which are extrapolated from a Gaussian smearing of 0.2 eV. Each energy had a search for lower electronic states. rev-vdW-DF2's also tested for a magnet, and the other methods have spin only where it found one. In a bond or a structure the slab's atoms are marked (s) and the layer's (l), and z is from the slab's highest atom under the layer alone. Atoms count as bonded within 1.22 times the sum of their covalent radii plus 0.1 Å, and hollows of different stacking aren't told apart. Wavenumbers are with the slab held still, so by the reduced mass the stretch of a bond to one of its atoms is too low, by up to about half where that atom is much the lighter. The layer is held still too, so the stretch of a heavy atom's bond to one of its light atoms can be several times too low. The layer's copies are spectators, and whatever the equation names is added to them. Every structure has that same count, which stay whole on the slab but are arranged anew, and its energy is taken against the layer alone, as its own search arranged it, which needn't be the lowest way. What is added can squeeze the spectators into the rest of a small cell, which can cost more than on a wide face at this coverage. Only a metal atom that is added, bare or in a complex, may bond to spectators, and not if one of its ligands is their like. Any other bond to one counts as another species, and so as another step. Whether such a layer would form, or last at a process's temperature, isn't tested here.", "the_layer_alone_in_rev-vdW-DF2": {"copies_by_their_bonds": {"O to 3 Mo": 11, "O to 4 Mo": 1}}, "known_errors": ["Against 9 binding energies of H, O and small molecules on Ru, Rh and Ir, derived from measurements, the mean absolute error was 0.33 eV (29% of the mean size) in rev-vdW-DF2, 0.49 (43%) in r²SCAN+rVV10, 0.33 (29%) in optB88-vdW and 0.29 (25%) in RPBE. In rev-vdW-DF2, all of them were too strong. RPBE's error is mostly that of NH₃ and two alkanes, which it binds too weakly or not at all. In rev-vdW-DF2, 7 differences between them of over 0.2 eV (0.61 on average) were 25% off, and 100% had the right sign. So rev-vdW-DF2 missed our pass mark (0.2 eV and 25%, with differences under 50% off and 85% right in sign). Trends between faces are barely tested. No measured case had a halogen, a precursor or a large ligand, or was on Mo or a compound.", "That check is of clean faces. Among spectators only two values were checked, water's binding among O on Ru and CO's barrier to burning among O on Rh (with 0.44 of a layer, against the measured 0.5), and the mean absolute error was 0.18 eV (20% of the mean size) in rev-vdW-DF2, 0.33 (37%) in r²SCAN+rVV10, 0.18 (21%) in optB88-vdW and 0.27 (30%) in RPBE. These are too few for a pass.", "A lower arrangement may exist. A fragment that is no step's reactant has seldom had such a start.", "Of 161 random states and tops on covered faces, a search twice as long from another seed found one lower by over 0.1 eV for 29 (18%), by 1.12 eV at most, and only a higher one for 25. It found one for 1 of the 2 that had none.", "In 14 random cases with no spin in the narrower cells, VASP's r²SCAN+rVV10 gave the saddles' heights over their two ends within 0.008 eV of this program's on average (1.0% of their mean size), and 0.04 eV at worst."], "search": "The learned potential PET-MAD relaxed 56 starts, and then 32 changes to the lowest. The starts brought the free molecule down onto the layer or into a hole in it, or took its poses from the clean face, so a lower form may lie behind a barrier. Another learned potential relaxed the lowest again. DFT relaxed 6 of the proposed structures.", "reaction": "SiH(CH3)3(g) → SiH(CH3)3*", "its_energy_eV": {"covered": {"rev-vdW-DF2": -1.18, "r²SCAN+rVV10": -1.32, "optB88-vdW": -1.3, "RPBE": -0.12, "range": "1.20 eV, 122% of their mean size (0.14 eV without RPBE)", "signs": "agree"}}, "in_rev-vdW-DF2": {"bonded": "H to 1 Mo", "bonds_to_the_slab_Å": {"H6–Mo(s)": [1.95]}, "own_bonds_Å": {"C1–Si5": 1.86, "Si5–H6": 1.62, "Si5–C7": 1.86, "Si5–C11": 1.86}, "bader_charge_e": 0.15, "bader_charges_e": {"C1": -0.75, "Si5": 2.71, "C7": -0.75, "C11": -0.75}, "work_function_eV": {"the_layer_alone": 5.94, "with_it": 4.91}, "wavenumbers_cm-1": "44 54 60 112 133 154 170 186 189 208 210 252 509 602 667 680 696 729 760 827 846 856 885 1234 1239 1248 1388 1400 1401 1405 1406 1422 1693 2937 2939 2942 3007 3008 3016 3035 3036 3036", "to_the_nearest_spectators_Å": ["H9–O(l) 2.50", "H14–O(l) 2.53", "H4–O(l) 2.56"], "structure_Å": "C1 0.00 0.00 3.54; H2 -0.07 -0.07 4.64; H3 -0.86 0.58 3.18; H4 -0.07 -1.02 3.13; Si5 1.63 0.80 3.12; H6 1.86 0.64 1.52; C7 3.10 -0.17 3.75; H8 3.08 -0.15 4.85; H9 4.05 0.27 3.41; H10 3.06 -1.22 3.41; C11 1.73 2.62 3.52; H12 1.74 2.72 4.62; H13 0.86 3.17 3.14; H14 2.66 3.07 3.14; Mo(s) 1.07 1.22 -0.16; O(l) 4.97 0.43 1.09; O(l) 4.10 2.98 1.06; O(l) 0.50 -2.35 1.02"}, "notes": ["So that value says nothing of the layer's effect, and isn't given."], "run_times": ["a search for a fragment's layers with the learned potential PET-MAD (89 atoms): 1,288 s on 16 vCPUs (AMD EPYC).", "anneals by molecular dynamics, and relaxations with a learned potential, and not DFT (76 atoms): 125 s on one shared H100.", "relaxations with a learned potential, and not DFT, 2 runs (76 to 90 atoms): 1 to 2 s each on one shared H100.", "rev-vdW-DF2 relaxation of a slab in our DFT code, 11 runs (76 to 90 atoms): 40 to 1,507 s each on 16 vCPUs (AMD EPYC, Intel Xeon).", "rev-vdW-DF2 single point on a slab in our DFT code, with a search for lower electronic states, 4 runs (76 to 90 atoms): 20 to 590 s each on 16 vCPUs (AMD EPYC, Intel Xeon).", "a search for a fragment's poses with the learned potential PET-MAD (78 atoms): 502 s on 16 vCPUs (Intel Xeon).", "a search for a fragment's poses among spectators with the learned potential PET-MAD (90 atoms): 289 s on 16 vCPUs (AMD EPYC).", "r²SCAN+rVV10 single point on a slab in our DFT code, with a search for lower electronic states, 2 runs (76 to 90 atoms): 150 to 303 s each on 16 vCPUs (AMD EPYC).", "optB88-vdW single point on a slab in our DFT code, with a search for lower electronic states, 2 runs (76 to 90 atoms): 68 to 204 s each on 16 vCPUs (AMD EPYC, Intel Xeon).", "RPBE single point on a slab in our DFT code, with a search for lower electronic states, 2 runs (76 to 90 atoms): 35 to 125 s each on 16 vCPUs (AMD EPYC, Intel Xeon).", "rev-vdW-DF2 force constants of an adsorbate by finite differences in our DFT code, 3 runs (90 atoms): 853 to 1,007 s each on 16 vCPUs (AMD EPYC, Intel Xeon)."]}